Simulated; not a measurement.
{"series": "Ions by the loss of X from CBr2IX, in the gas", "what_changes": "the ligand X", "about": "These values are gathered from the members' own records, and the series may have further members that aren't given here. A pair of members is compared in the methods that have both. The methods disagree on it if two put it in opposite orders, each by more than any stated margin, and it's otherwise too close to tell if one is within that margin. Signs are counted likewise. A percentage is null where the mean size is within the margin. Agreement between methods doesn't show that they're right.", "quantities": [{"quantity": "the threshold at 0 K of dissociative attachment, with the electron on what is lost, in eV", "methods_and_checks": ["A threshold is the least energy that an electron has to bring for the parts at rest, with no barrier or resonance calculated, and a negative one means that the step gives out energy. Single points in PySCF, in a triple-zeta basis with diffuse functions (quadruple zeta for CCSD(T)), on ωB97X-D3(BJ) structures, with a shared spin–orbit shift and, unless the value is vertical, zero-point energy. A member may never have been made. Each ion has the lowest form that any start reached. Other isomers weren't searched for, and may lie lower. Thresholds of attachment aren't checked against measurements."], "members": [{"member": "e⁻ + CFBr2I → CBr2I + F⁻ (X = F)", "ωB97M-V": 1.09, "PBE0-D3(BJ)": 0.99, "r²SCAN-D4": 0.97, "B2GP-PLYP-D3(BJ)": 0.91, "CCSD(T)": 0.98}, {"member": "e⁻ + CClBr2I → CBr2I + Cl⁻ (X = Cl)", "ωB97M-V": -0.67, "PBE0-D3(BJ)": -0.75, "r²SCAN-D4": -0.88, "B2GP-PLYP-D3(BJ)": -0.69, "CCSD(T)": -0.67}], "agreement": {"margin": 0.05, "all methods": {"on_each_member's_sign": {"agree": 2, "disagree": 0}, "on_each_pair's_order": {"agree": 1, "disagree": 0}}, "PBE0-D3(BJ) against ωB97M-V": {"on_each_member's_sign": {"agree": 2, "disagree": 0}, "on_each_pair's_order": {"agree": 1, "disagree": 0}, "mean_difference": -0.09, "mean_absolute_difference_as_percent_of_the_mean_size": 10.2, "mean_absolute_difference_in_changes_between_members_as_percent_of_their_mean_size": 1.1}, "r²SCAN-D4 against ωB97M-V": {"on_each_member's_sign": {"agree": 2, "disagree": 0}, "on_each_pair's_order": {"agree": 1, "disagree": 0}, "mean_difference": -0.165, "mean_absolute_difference_as_percent_of_the_mean_size": 18.8, "mean_absolute_difference_in_changes_between_members_as_percent_of_their_mean_size": 5.1}, "B2GP-PLYP-D3(BJ) against ωB97M-V": {"on_each_member's_sign": {"agree": 2, "disagree": 0}, "on_each_pair's_order": {"agree": 1, "disagree": 0}, "mean_difference": -0.1, "mean_absolute_difference_as_percent_of_the_mean_size": 11.4, "mean_absolute_difference_in_changes_between_members_as_percent_of_their_mean_size": 9.1}, "CCSD(T) against ωB97M-V": {"on_each_member's_sign": {"agree": 2, "disagree": 0}, "on_each_pair's_order": {"agree": 1, "disagree": 0}, "mean_difference": -0.055, "mean_absolute_difference_as_percent_of_the_mean_size": 6.3, "mean_absolute_difference_in_changes_between_members_as_percent_of_their_mean_size": 6.3}}}, {"quantity": "the threshold at 0 K of dissociative ionisation, in eV", "methods_and_checks": ["A threshold is the least energy that an electron has to bring for the parts at rest, with no barrier or resonance calculated, and a negative one means that the step gives out energy. Single points in PySCF, in a triple-zeta basis with diffuse functions (quadruple zeta for CCSD(T)), on ωB97X-D3(BJ) structures, with a shared spin–orbit shift and, unless the value is vertical, zero-point energy. A member may never have been made. Each ion has the lowest form that any start reached. Other isomers weren't searched for, and may lie lower. The check that follows covers only the members that are marked as within it. On 16 measured thresholds of dissociative ionisation (of halomethanes, three hydrides and three carbonyls), ωB97M-V is off by a mean of 0.25 eV (2.1%), which passes the limit of 3% that was set beforehand, as do its trends."], "members": [{"member": "e⁻ + CFBr2I → CBr2I⁺ + F + 2 e⁻ (X = F)", "note": "It's within the check.", "ωB97M-V": 12.11, "PBE0-D3(BJ)": 11.91, "r²SCAN-D4": 11.91, "B2GP-PLYP-D3(BJ)": 11.85, "CCSD(T)": 12.01}, {"member": "e⁻ + CClBr2I → CBr2I⁺ + Cl + 2 e⁻ (X = Cl)", "note": "It's within the check.", "ωB97M-V": 10.6, "PBE0-D3(BJ)": 10.47, "r²SCAN-D4": 10.34, "B2GP-PLYP-D3(BJ)": 10.41, "CCSD(T)": 10.54}], "agreement": {"margin": 0.05, "all methods": {"on_each_member's_sign": {"agree": 2, "disagree": 0}, "on_each_pair's_order": {"agree": 1, "disagree": 0}}, "PBE0-D3(BJ) against ωB97M-V": {"on_each_member's_sign": {"agree": 2, "disagree": 0}, "on_each_pair's_order": {"agree": 1, "disagree": 0}, "mean_difference": -0.165, "mean_absolute_difference_as_percent_of_the_mean_size": 1.5, "mean_absolute_difference_in_changes_between_members_as_percent_of_their_mean_size": 4.6}, "r²SCAN-D4 against ωB97M-V": {"on_each_member's_sign": {"agree": 2, "disagree": 0}, "on_each_pair's_order": {"agree": 1, "disagree": 0}, "mean_difference": -0.23, "mean_absolute_difference_as_percent_of_the_mean_size": 2.0, "mean_absolute_difference_in_changes_between_members_as_percent_of_their_mean_size": 4.0}, "B2GP-PLYP-D3(BJ) against ωB97M-V": {"on_each_member's_sign": {"agree": 2, "disagree": 0}, "on_each_pair's_order": {"agree": 1, "disagree": 0}, "mean_difference": -0.225, "mean_absolute_difference_as_percent_of_the_mean_size": 2.0, "mean_absolute_difference_in_changes_between_members_as_percent_of_their_mean_size": 4.6}, "CCSD(T) against ωB97M-V": {"on_each_member's_sign": {"agree": 2, "disagree": 0}, "on_each_pair's_order": {"agree": 1, "disagree": 0}, "mean_difference": -0.08, "mean_absolute_difference_as_percent_of_the_mean_size": 0.7, "mean_absolute_difference_in_changes_between_members_as_percent_of_their_mean_size": 2.6}}}, {"quantity": "the threshold at 0 K of dissociative attachment, with the electron on what remains, in eV", "methods_and_checks": ["A threshold is the least energy that an electron has to bring for the parts at rest, with no barrier or resonance calculated, and a negative one means that the step gives out energy. Single points in PySCF, in a triple-zeta basis with diffuse functions (quadruple zeta for CCSD(T)), on ωB97X-D3(BJ) structures, with a shared spin–orbit shift and, unless the value is vertical, zero-point energy. A member may never have been made. Each ion has the lowest form that any start reached. Other isomers weren't searched for, and may lie lower. Thresholds of attachment aren't checked against measurements."], "members": [{"member": "e⁻ + CFBr2I → CBr2I⁻ + F (X = F)", "ωB97M-V": 2.11, "PBE0-D3(BJ)": 1.99, "r²SCAN-D4": 1.93, "B2GP-PLYP-D3(BJ)": 1.96, "CCSD(T)": 1.91}, {"member": "e⁻ + CClBr2I → CBr2I⁻ + Cl (X = Cl)", "ωB97M-V": 0.6, "PBE0-D3(BJ)": 0.55, "r²SCAN-D4": 0.36, "B2GP-PLYP-D3(BJ)": 0.52, "CCSD(T)": 0.43}], "agreement": {"margin": 0.05, "all methods": {"on_each_member's_sign": {"agree": 2, "disagree": 0}, "on_each_pair's_order": {"agree": 1, "disagree": 0}}, "PBE0-D3(BJ) against ωB97M-V": {"on_each_member's_sign": {"agree": 2, "disagree": 0}, "on_each_pair's_order": {"agree": 1, "disagree": 0}, "mean_difference": -0.085, "mean_absolute_difference_as_percent_of_the_mean_size": 6.3, "mean_absolute_difference_in_changes_between_members_as_percent_of_their_mean_size": 4.6}, "r²SCAN-D4 against ωB97M-V": {"on_each_member's_sign": {"agree": 2, "disagree": 0}, "on_each_pair's_order": {"agree": 1, "disagree": 0}, "mean_difference": -0.21, "mean_absolute_difference_as_percent_of_the_mean_size": 15.5, "mean_absolute_difference_in_changes_between_members_as_percent_of_their_mean_size": 4.0}, "B2GP-PLYP-D3(BJ) against ωB97M-V": {"on_each_member's_sign": {"agree": 2, "disagree": 0}, "on_each_pair's_order": {"agree": 1, "disagree": 0}, "mean_difference": -0.115, "mean_absolute_difference_as_percent_of_the_mean_size": 8.5, "mean_absolute_difference_in_changes_between_members_as_percent_of_their_mean_size": 4.6}, "CCSD(T) against ωB97M-V": {"on_each_member's_sign": {"agree": 2, "disagree": 0}, "on_each_pair's_order": {"agree": 1, "disagree": 0}, "mean_difference": -0.185, "mean_absolute_difference_as_percent_of_the_mean_size": 13.7, "mean_absolute_difference_in_changes_between_members_as_percent_of_their_mean_size": 2.0}}}]}